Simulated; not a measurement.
{"material": "amorphous SiO₂/largely crystalline HfO₂ with an oxide layer of 75% Y and 25% Ti", "family": "dipole layers between amorphous silica and largely crystalline hafnia", "design": {"dopant": "Ti", "codopant": "Y", "share": 75}, "added_cations_1e14_per_cm2": {"Ti": 1.81, "Y": 5.44}, "method": "Learned potentials made this structure. NEP89 quenched the two films, and PET-MAD relaxed them, and then, with every mass set to 25 u, melted the middle of the stack at 5000 K, held it at 3200 K for 4.5 ps, cooled it to 1400 K in 9 ps and then to 100 K, and relaxed it. r²SCAN at 500 eV (PAW, Γ point, dipole correction) then relaxed it for up to 12 steps, towards 0.12 eV/Å. Atoms tagged 0 stayed where the potentials put them, and those tagged 2 moved as one body. The undoped stacks' and crystalline oxides' values were calculated beforehand in the DFT code, with the same PAW files. A threshold shift is the vacuum step of a blank, which is the same stack with a layer of HfO₂, less this stack's.", "check_against_measurements": "This method missed its check: for six elements, differences between mean shifts were 0.32 V off, where 0.25 was allowed and predicting no change gives 0.44. That supports a large change's direction, and not its size. The other quantities are unchecked. Measured with Ti alone, in other stacks: about +0.25 V for 1 nm of its oxide (Maeng et al., Applied Physics Letters 96, 082905, 2010). Measured with Y alone, in other stacks: −0.14 V for 0.1 nm of its oxide, and −0.22 V for 0.7 nm (Zheng et al., IEEE Transactions on Electron Devices, 2022).", "limits": "There is no silicon channel, gate metal or fixed charge, and the layer was put at the interface by hand. The potentials have no explicit long-range electrostatics. PET-MAD's energies favour large dipoles more than r²SCAN's do, so it probably exaggerates differences between layers. The slab's free faces can set its gap. The melt's height is fixed by an assumed volume for each oxide, which the added thickness mostly repeats.", "note": "This is one small glass. Its step scatters from glass to glass by 0.6 to 1.2 V, depending on the layer, so only the mean of many is a prediction. A state's shares are as the DFT code divides it among the atoms, and another division would give other shares.", "zero_of_the_shifts": "The blank only adds HfO₂ to HfO₂, which should shift nothing, yet its vacuum step lies 0.26 ± 0.05 V from that of the stack with no layer, for an unknown cause. So the zero of these shifts is unsure by about that much, and those from the blank were mostly more negative than the measured ones. This layer's mean shift is negative from the blank and positive from the stack with no layer, so the calculation doesn't show which way it moves a threshold.", "threshold_shift_of_all_cells_V": {"mean": -0.217, "standard_error": 0.07, "cells": 128, "mean_from_the_stack_with_no_layer": 0.047}, "r2SCAN": {"vacuum_step_hafnia_less_silica_eV": -1.046, "slab_gap_eV": 2.643, "highest_filled_state_shares": {"O": 0.95, "Si": 0.02, "Hf": 0.01, "Y": 0.02, "Ti": 0.0}, "lowest_empty_state_shares": {"O": 0.24, "Si": 0.01, "Hf": 0.01, "Y": 0.01, "Ti": 0.73}, "threshold_shift_V": -0.957, "largest_force_left_eV_per_angstrom": 0.048, "dopants": {"Ti": {"effective_coordination_number": 4.85, "oxygen_bond_angstrom": 1.908, "share_of_its_oxygens_on_Si": 0.44, "share_of_its_oxygens_on_Hf": 0.56}, "Y": {"effective_coordination_number": 5.44, "oxygen_bond_angstrom": 2.262, "share_of_its_oxygens_on_Si": 0.31, "share_of_its_oxygens_on_Hf": 0.62}}, "Si_O_Si_bridges": 41, "oxygens_on_one_Si": 14, "O_O_bonds": 0}, "structure_from_the_learned_potentials": {"cell_angstrom": [10.5, 10.5, 30.0], "elements": "O O Si O Si Si Si O O O O Si O O O O O O O Si O Si O Si O Si Si O O Si O Si O O O O O Si O O Si O Si Si O O Si O O O O Si Si O O O Si O Si O O O O O O O O Si O Si Si O Hf O O Hf O Hf O O Hf O Hf O O O O O Hf Hf O O Hf O O O O Hf O O Hf O O O O O O O Hf Hf O O O O Hf O Hf O Hf Hf O O Hf Hf Hf O O Hf O O Hf O Hf O O O O Hf O Hf O O O O O O O Y O Y O O Y O O Ti O O Ti O Y Y Y O O", "tags": "011100011011011010010101011011011011110001000101111110110001100010011101221111111222212112211211212112111122122121222221122211212222211122112121111111111111111111111", "positions_angstrom": [[1.367, 3.552, 9.392], [1.402, 4.186, 12.066], [6.944, 4.775, 9.885], [5.73, 1.828, 11.427], [2.68, 0.043, 7.597], [1.785, 3.06, 7.896], [7.221, 2.867, 6.281], [4.769, 9.054, 13.419], [6.951, 7.76, 14.14], [1.906, 1.447, 7.829], [6.588, 9.057, 11.669], [3.832, 7.924, 12.646], [5.672, 4.278, 8.984], [8.671, 2.373, 16.096], [4.511, 6.473, 12.712], [3.459, 10.0, 8.943], [10.401, 4.333, 14.235], [0.466, 3.497, 6.971], [2.461, 7.602, 8.923], [1.29, 3.788, 13.672], [6.526, 1.433, 5.88], [1.156, 8.407, 13.859], [8.234, 2.994, 7.633], [7.741, 9.854, 10.852], [9.153, 5.465, 6.903], [4.704, 5.22, 11.704], [0.583, 0.72, 13.525], [6.089, 9.77, 7.114], [0.266, 0.324, 11.964], [6.448, 8.976, 13.259], [8.081, 5.749, 9.222], [0.072, 9.359, 11.258], [3.156, 2.442, 11.157], [5.876, 3.805, 6.494], [2.755, 8.263, 16.294], [9.016, 8.971, 11.212], [6.116, 5.605, 11.008], [2.291, 3.794, 10.78], [10.291, 7.312, 8.216], [7.688, 7.738, 7.692], [4.943, 3.433, 7.805], [9.754, 0.692, 14.544], [8.811, 6.591, 8.024], [9.366, 3.856, 6.751], [3.839, 0.305, 6.45], [3.644, 8.395, 11.112], [5.399, 0.698, 6.846], [3.438, 4.997, 10.672], [5.339, 6.65, 15.994], [7.747, 2.504, 13.135], [2.614, 7.637, 13.698], [6.476, 7.769, 15.787], [7.289, 2.24, 11.563], [5.242, 8.067, 8.904], [7.653, 3.511, 10.637], [10.064, 9.366, 19.099], [3.756, 8.474, 9.475], [8.5, 3.417, 5.362], [6.584, 8.789, 8.281], [4.176, 1.407, 13.499], [0.247, 7.81, 15.007], [1.533, 9.385, 7.301], [3.312, 3.668, 7.594], [7.314, 9.8, 9.33], [1.302, 2.129, 13.638], [0.505, 9.265, 9.694], [5.182, 1.82, 8.036], [2.674, 9.646, 17.008], [8.081, 0.894, 11.165], [4.401, 2.342, 12.221], [1.046, 8.33, 8.48], [0.702, 8.287, 12.286], [8.337, 9.671, 23.104], [4.839, 0.606, 24.631], [5.764, 9.244, 15.975], [1.261, 0.21, 19.333], [1.446, 9.44, 20.901], [4.974, 0.271, 14.977], [8.315, 9.41, 20.935], [4.669, 9.481, 20.875], [10.056, 2.857, 20.473], [10.084, 5.539, 22.823], [1.332, 4.42, 23.108], [3.087, 0.283, 22.82], [3.085, 5.53, 22.813], [8.407, 6.862, 20.725], [10.087, 0.288, 22.812], [6.683, 4.052, 19.07], [1.358, 5.462, 19.151], [6.586, 7.006, 24.204], [1.334, 0.605, 24.632], [2.89, 4.017, 18.991], [4.848, 0.224, 19.283], [1.332, 3.047, 24.582], [10.078, 1.406, 18.709], [10.078, 6.734, 18.664], [4.831, 3.048, 24.586], [8.32, 5.436, 19.137], [3.084, 3.004, 22.626], [3.583, 0.42, 16.457], [6.58, 2.748, 20.546], [8.333, 5.859, 24.638], [3.043, 1.426, 18.9], [1.314, 4.179, 20.96], [6.679, 6.635, 18.958], [1.241, 1.654, 20.721], [10.085, 8.262, 22.625], [6.585, 8.26, 22.621], [6.603, 7.954, 20.48], [10.086, 7.009, 24.21], [4.836, 5.857, 24.627], [4.82, 6.962, 20.741], [10.087, 3.012, 22.624], [8.331, 1.62, 20.568], [3.086, 7.004, 24.201], [3.086, 8.256, 22.617], [10.087, 1.755, 24.206], [6.587, 0.287, 22.814], [6.586, 1.753, 24.21], [3.056, 2.789, 20.55], [6.489, 1.461, 18.703], [8.337, 0.605, 24.632], [1.336, 9.67, 23.104], [3.086, 1.753, 24.21], [10.066, 7.959, 20.54], [4.795, 4.087, 20.947], [8.335, 8.3, 24.578], [3.105, 7.971, 20.444], [4.835, 8.298, 24.575], [8.338, 3.047, 24.58], [4.835, 4.416, 23.107], [6.586, 5.535, 22.816], [8.336, 4.422, 23.11], [3.02, 6.687, 18.848], [6.254, 1.707, 15.494], [8.377, 4.156, 20.94], [1.338, 8.299, 24.576], [4.837, 9.67, 23.104], [4.852, 1.593, 20.724], [8.248, 0.099, 19.177], [1.338, 5.858, 24.634], [6.515, 9.451, 19.071], [6.581, 3.008, 22.629], [1.304, 6.895, 20.685], [10.143, 4.162, 18.942], [8.751, 10.346, 17.126], [1.597, 5.179, 17.067], [9.791, 8.308, 16.934], [1.514, 10.002, 14.097], [10.126, 4.383, 16.315], [2.527, 4.251, 14.65], [6.918, 10.428, 13.844], [2.839, 3.072, 16.939], [3.076, 9.449, 18.674], [8.206, 4.876, 17.166], [7.912, 1.436, 14.552], [4.686, 4.154, 16.988], [1.122, 10.236, 17.161], [10.036, 1.166, 16.699], [0.779, 2.466, 16.546], [4.832, 5.414, 19.057], [3.259, 6.207, 15.727], [6.693, 3.305, 17.024], [7.868, 7.657, 16.564], [4.799, 3.887, 12.618]]}, "structure_after_r2SCAN": {"cell_angstrom": [10.5, 10.5, 30.0], "elements": "O O Si O Si Si Si O O O O Si O O O O O O O Si O Si O Si O Si Si O O Si O Si O O O O O Si O O Si O Si Si O O Si O O O O Si Si O O O Si O Si O O O O O O O O Si O Si Si O Hf O O Hf O Hf O O Hf O Hf O O O O O Hf Hf O O Hf O O O O Hf O O Hf O O O O O O O Hf Hf O O O O Hf O Hf O Hf Hf O O Hf Hf Hf O O Hf O O Hf O Hf O O O O Hf O Hf O O O O O O O Y O Y O O Y O O Ti O O Ti O Y Y Y O O", "tags": "011100011011011010010101011011011011110001000101111110110001100010011101221111111222212112211211212112111122122121222221122211212222211122112121111111111111111111111", "positions_angstrom": [[1.367, 3.552, 9.392], [1.388, 4.292, 11.983], [6.937, 4.789, 9.883], [5.667, 1.874, 11.298], [2.68, 0.043, 7.597], [1.785, 3.06, 7.896], [7.221, 2.867, 6.281], [4.646, 9.109, 13.383], [6.794, 7.887, 14.213], [1.906, 1.447, 7.829], [6.539, 9.075, 11.686], [3.754, 7.944, 12.627], [5.672, 4.278, 8.984], [8.406, 2.704, 15.878], [4.442, 6.497, 12.698], [3.459, 10.0, 8.943], [10.23, 4.47, 13.999], [0.466, 3.497, 6.971], [2.461, 7.602, 8.923], [1.15, 3.902, 13.563], [6.526, 1.433, 5.88], [1.063, 8.511, 13.818], [8.234, 2.994, 7.633], [7.693, 9.861, 10.864], [9.153, 5.465, 6.903], [4.675, 5.249, 11.687], [0.439, 0.839, 13.441], [6.089, 9.77, 7.114], [0.172, 0.398, 11.886], [6.319, 9.066, 13.268], [8.081, 5.749, 9.222], [0.02, 9.411, 11.222], [3.116, 2.49, 11.04], [5.876, 3.805, 6.494], [2.5, 8.579, 16.085], [8.975, 8.986, 11.201], [6.111, 5.606, 11.021], [2.286, 3.862, 10.73], [10.291, 7.312, 8.216], [7.688, 7.738, 7.692], [4.943, 3.433, 7.805], [9.588, 0.872, 14.421], [8.811, 6.591, 8.024], [9.366, 3.856, 6.751], [3.839, 0.305, 6.45], [3.611, 8.411, 11.095], [5.399, 0.698, 6.846], [3.443, 5.051, 10.615], [5.102, 6.879, 16.048], [7.572, 2.613, 13.064], [2.511, 7.699, 13.657], [6.251, 7.975, 15.835], [7.223, 2.264, 11.497], [5.242, 8.067, 8.904], [7.658, 3.507, 10.571], [9.708, 9.722, 18.825], [3.756, 8.474, 9.475], [8.5, 3.417, 5.362], [6.584, 8.789, 8.281], [4.028, 1.4, 13.322], [0.06, 7.914, 14.889], [1.533, 9.385, 7.301], [3.312, 3.668, 7.594], [7.314, 9.8, 9.33], [1.18, 2.24, 13.547], [0.505, 9.265, 9.694], [5.182, 1.82, 8.036], [2.362, 9.952, 16.811], [8.018, 0.902, 11.182], [4.342, 2.369, 12.102], [1.046, 8.33, 8.48], [0.672, 8.358, 12.239], [7.949, 10.053, 22.822], [4.451, 0.989, 24.349], [5.532, 9.446, 15.951], [0.897, 0.567, 19.114], [1.055, 9.795, 20.65], [4.77, 0.421, 14.9], [7.946, 9.783, 20.648], [4.298, 9.844, 20.61], [9.672, 3.233, 20.2], [9.697, 5.921, 22.54], [0.945, 4.802, 22.826], [2.699, 0.665, 22.537], [2.698, 5.913, 22.531], [8.046, 7.234, 20.436], [9.699, 0.67, 22.529], [6.336, 4.403, 18.749], [0.993, 5.804, 18.901], [6.199, 7.389, 23.922], [0.947, 0.987, 24.35], [2.528, 4.348, 18.734], [4.484, 0.583, 19.019], [0.944, 3.429, 24.3], [9.728, 1.746, 18.47], [9.765, 7.085, 18.422], [4.444, 3.431, 24.304], [7.949, 5.824, 18.823], [2.697, 3.387, 22.344], [3.338, 0.708, 16.326], [6.212, 3.122, 20.254], [7.946, 6.241, 24.356], [2.657, 1.756, 18.667], [0.928, 4.547, 20.682], [6.285, 6.98, 18.734], [0.86, 2.021, 20.475], [9.698, 8.644, 22.343], [6.198, 8.642, 22.339], [6.227, 8.318, 20.221], [9.699, 7.391, 23.928], [4.448, 6.24, 24.345], [4.437, 7.318, 20.485], [9.699, 3.394, 22.342], [7.956, 1.991, 20.271], [2.699, 7.386, 23.919], [2.698, 8.638, 22.335], [9.7, 2.137, 23.924], [6.2, 0.67, 22.532], [6.199, 2.135, 23.927], [2.687, 3.138, 20.29], [6.115, 1.81, 18.434], [7.95, 0.988, 24.35], [0.948, 10.052, 22.821], [2.699, 2.136, 23.928], [9.708, 8.317, 20.272], [4.432, 4.451, 20.666], [7.948, 8.683, 24.296], [2.738, 8.315, 20.185], [4.448, 8.681, 24.293], [7.95, 3.429, 24.298], [4.448, 4.798, 22.825], [6.199, 5.917, 22.534], [7.949, 4.804, 22.828], [2.656, 7.027, 18.57], [6.002, 1.901, 15.36], [7.993, 4.535, 20.647], [0.95, 8.681, 24.294], [4.45, 10.052, 22.821], [4.487, 1.96, 20.446], [7.858, 0.456, 18.894], [0.95, 6.24, 24.351], [6.138, 9.804, 18.812], [6.193, 3.391, 22.347], [0.948, 7.25, 20.434], [9.769, 4.51, 18.651], [8.402, 10.712, 16.831], [1.243, 5.519, 16.83], [9.554, 8.671, 16.725], [1.361, 10.12, 14.039], [9.82, 4.74, 16.038], [2.341, 4.378, 14.581], [6.753, 10.536, 13.816], [2.538, 3.302, 16.722], [2.7, 9.774, 18.465], [7.866, 5.232, 16.85], [7.699, 1.575, 14.504], [4.304, 4.494, 16.748], [0.818, 10.57, 16.916], [9.762, 1.512, 16.521], [0.47, 2.823, 16.358], [4.472, 5.76, 18.804], [3.006, 6.414, 15.691], [6.335, 3.711, 16.688], [7.634, 7.941, 16.637], [4.728, 3.897, 12.581]]}, "run_times": ["melt and quench of 2 cells with the learned potential PET-MAD, 64 runs (165 atoms): 2,120 to 9,281 s each on 4 vCPUs (AMD EPYC, Intel Xeon).", "r²SCAN relaxation, 128 runs (165 atoms): 113 to 1,138 s each on 16 vCPUs (AMD EPYC, Intel Xeon).", "HSE06 single point, 4 runs (165 atoms): 720 to 931 s each on 16 vCPUs (Intel Xeon)."]}